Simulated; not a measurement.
{"series": "ZrO2 with 3 X on cation sites, in a cell of 32 formula units, stress-free", "what_changes": "the element X", "about": "These values are gathered from the members' own records, and the series may have further members that aren't given here. A pair of members is compared in the methods that have both. The methods disagree on it if two put it in opposite orders, each by more than any stated margin, and it's otherwise too close to tell if one is within that margin. Signs are counted likewise. A percentage is null where the mean size is within the margin. Agreement between methods doesn't show that they're right.", "quantities": [{"quantity": "the monoclinic (P2₁/c) phase's energy over the polar phase's, in meV per formula unit", "methods_and_checks": ["DFT, from structures that the learned potential PET-MAD proposed. Each semilocal functional has its own relaxations, and any other method is a single point on those of r²SCAN+rVV10. The nearest checks against measurements follow, for r²SCAN+rVV10. The tetragonal phase's energy over the monoclinic's at 0 K, against the heats of that change in hot HfO2 and ZrO2: 28% too high on 2 values (mark 30%); the change is 98% off. This missed our marks. Whether the dopants with which one lab found a high remanent polarisation (Y, La, Sr, Ba, Nd, Sm and Er) favour polar over monoclinic HfO2, at 6.25%, more than those with a low one (Al, Ga, In, Mg, Co and Ni): 42 of 42 pairs go the right way. This met our marks. The order within either group wasn't tested. Which way HfO2's phases move with more Y, Sr, Ba, Mg or Ce, against experiment: 5 of 6 go the right way. This met our marks. The wrong one is Mg's."], "members": [{"member": "Si", "note": "No value, as the polar phase relaxed to a structure nearer to the tetragonal phase."}, {"member": "Ge", "note": "Its own record lists a doubt. The cell that is listed as the polar phase is strongly distorted, and lies 26% of the way to the tetragonal phase.", "r²SCAN": -37.5, "PBEsol": -39.8, "LDA": -28.0, "HSE06": -50.3}, {"member": "Ce", "r²SCAN+rVV10": -13.4, "r²SCAN": -30.5, "PBEsol": -33.0, "LDA": -17.9, "HSE06": -43.4}, {"member": "Ti", "r²SCAN+rVV10": -36.1, "r²SCAN": -49.5, "PBEsol": -55.8, "LDA": -44.5, "HSE06": -60.3}]}, {"quantity": "the tetragonal (P4₂/nmc) phase's energy over the polar phase's, in meV per formula unit", "methods_and_checks": ["DFT, from structures that the learned potential PET-MAD proposed. Each semilocal functional has its own relaxations, and any other method is a single point on those of r²SCAN+rVV10. The nearest checks against measurements follow, for r²SCAN+rVV10. The tetragonal phase's energy over the monoclinic's at 0 K, against the heats of that change in hot HfO2 and ZrO2: 28% too high on 2 values (mark 30%); the change is 98% off. This missed our marks. Whether the dopants with which one lab found a high remanent polarisation (Y, La, Sr, Ba, Nd, Sm and Er) favour polar over monoclinic HfO2, at 6.25%, more than those with a low one (Al, Ga, In, Mg, Co and Ni): 42 of 42 pairs go the right way. This met our marks. The order within either group wasn't tested. Which way HfO2's phases move with more Y, Sr, Ba, Mg or Ce, against experiment: 5 of 6 go the right way. This met our marks. The wrong one is Mg's."], "members": [{"member": "Si", "note": "No value, as the polar phase relaxed to a structure nearer to the tetragonal phase."}, {"member": "Ge", "note": "Its own record lists a doubt. The cell that is listed as the polar phase is strongly distorted, and lies 26% of the way to the tetragonal phase.", "r²SCAN": -31.6, "PBEsol": -31.2, "LDA": -51.7, "HSE06": -29.7}, {"member": "Ce", "r²SCAN+rVV10": 8.2, "r²SCAN": 13.7, "PBEsol": 5.7, "LDA": -13.7, "HSE06": 15.6}, {"member": "Ti", "r²SCAN+rVV10": 8.7, "r²SCAN": 10.6, "PBEsol": 10.6, "LDA": 0.4, "HSE06": 11.1}]}, {"quantity": "the polar phase's gap, in eV", "methods_and_checks": ["DFT, from structures that the learned potential PET-MAD proposed. Each semilocal functional has its own relaxations, and any other method is a single point on those of r²SCAN+rVV10. The gap counts a defect's level. The nearest checks against measurements follow. The HSE06 gap, against a film of Hf0.5Zr0.5O2: 6% too high on 1 value (mark 10%). This met our marks."], "members": [{"member": "Si", "note": "No value, as the polar phase relaxed to a structure nearer to the tetragonal phase."}, {"member": "Ge", "note": "Its own record lists a doubt. The cell that is listed as the polar phase is strongly distorted, and lies 26% of the way to the tetragonal phase.", "r²SCAN+rVV10": 4.43, "r²SCAN": 4.47, "PBEsol": 3.79, "LDA": 3.8, "HSE06": 5.57}, {"member": "Ce", "r²SCAN+rVV10": 2.34, "r²SCAN": 2.3, "PBEsol": 2.06, "LDA": 2.12, "HSE06": 3.94}, {"member": "Ti", "r²SCAN+rVV10": 3.45, "r²SCAN": 3.5, "PBEsol": 3.04, "LDA": 3.01, "HSE06": 4.72}], "agreement": {"margin": 0.03, "all methods": {"on_each_member's_sign": {"agree": 3, "disagree": 0}, "on_each_pair's_order": {"agree": 3, "disagree": 0}}, "r²SCAN against r²SCAN+rVV10": {"on_each_member's_sign": {"agree": 3, "disagree": 0}, "on_each_pair's_order": {"agree": 3, "disagree": 0}, "mean_difference": 0.0167, "mean_absolute_difference_as_percent_of_the_mean_size": 1.3, "mean_absolute_difference_in_changes_between_members_as_percent_of_their_mean_size": 4.3}, "PBEsol against r²SCAN+rVV10": {"on_each_member's_sign": {"agree": 3, "disagree": 0}, "on_each_pair's_order": {"agree": 3, "disagree": 0}, "mean_difference": -0.443, "mean_absolute_difference_as_percent_of_the_mean_size": 13.0, "mean_absolute_difference_in_changes_between_members_as_percent_of_their_mean_size": 17.2}, "LDA against r²SCAN+rVV10": {"on_each_member's_sign": {"agree": 3, "disagree": 0}, "on_each_pair's_order": {"agree": 3, "disagree": 0}, "mean_difference": -0.43, "mean_absolute_difference_as_percent_of_the_mean_size": 12.6, "mean_absolute_difference_in_changes_between_members_as_percent_of_their_mean_size": 19.6}, "HSE06 against r²SCAN+rVV10": {"on_each_member's_sign": {"agree": 3, "disagree": 0}, "on_each_pair's_order": {"agree": 3, "disagree": 0}, "mean_difference": 1.34, "mean_absolute_difference_as_percent_of_the_mean_size": 39.2, "mean_absolute_difference_in_changes_between_members_as_percent_of_their_mean_size": 22.0}}}, {"quantity": "the barrier to uniform reversal by the tetragonal structure, in meV per formula unit", "methods_and_checks": ["DFT, from structures that the learned potential PET-MAD proposed. Each semilocal functional has its own relaxations, and any other method is a single point on those of r²SCAN+rVV10. A barrier is its top over the starting state, so it leaves out the larger climb from any lower structure on the way. Barriers have no measured values. The nearest checks against measurements follow, for r²SCAN+rVV10. The steepest slope of a uniform reversal's energy against its polarisation, on the route where it's least, against the coercive fields along c of (111) HfO2 films with Ce, Y or Zr: 7.7 times as large on 5 values (mark 50%). This missed our marks. Films switch by nuclei and moving walls."], "members": [{"member": "Si", "note": "No value, as the polar phase relaxed to a structure nearer to the tetragonal phase."}, {"member": "Ge", "note": "No value, as the reversed state relaxed to a structure nearer to the tetragonal phase."}, {"member": "Ce", "r²SCAN+rVV10": 27.1, "r²SCAN": 26.7, "PBEsol": 25.4, "LDA": 22.2, "HSE06": 26.8}, {"member": "Ti", "r²SCAN+rVV10": 33.8, "r²SCAN": 32.7, "PBEsol": 34.1, "LDA": 34.4, "HSE06": 33.1}], "agreement": {"margin": 2.0, "all methods": {"on_each_member's_sign": {"agree": 2, "disagree": 0}, "on_each_pair's_order": {"agree": 1, "disagree": 0}}, "r²SCAN against r²SCAN+rVV10": {"on_each_member's_sign": {"agree": 2, "disagree": 0}, "on_each_pair's_order": {"agree": 1, "disagree": 0}, "mean_difference": -0.75, "mean_absolute_difference_as_percent_of_the_mean_size": 2.5, "mean_absolute_difference_in_changes_between_members_as_percent_of_their_mean_size": 10.4}, "PBEsol against r²SCAN+rVV10": {"on_each_member's_sign": {"agree": 2, "disagree": 0}, "on_each_pair's_order": {"agree": 1, "disagree": 0}, "mean_difference": -0.7, "mean_absolute_difference_as_percent_of_the_mean_size": 3.3, "mean_absolute_difference_in_changes_between_members_as_percent_of_their_mean_size": 29.9}, "LDA against r²SCAN+rVV10": {"on_each_member's_sign": {"agree": 2, "disagree": 0}, "on_each_pair's_order": {"agree": 1, "disagree": 0}, "mean_difference": -2.15, "mean_absolute_difference_as_percent_of_the_mean_size": 9.0, "mean_absolute_difference_in_changes_between_members_as_percent_of_their_mean_size": 82.1}, "HSE06 against r²SCAN+rVV10": {"on_each_member's_sign": {"agree": 2, "disagree": 0}, "on_each_pair's_order": {"agree": 1, "disagree": 0}, "mean_difference": -0.5, "mean_absolute_difference_as_percent_of_the_mean_size": 1.6, "mean_absolute_difference_in_changes_between_members_as_percent_of_their_mean_size": 6.0}}}, {"quantity": "the barrier to uniform reversal across the cation planes, in meV per formula unit", "methods_and_checks": ["DFT, from structures that the learned potential PET-MAD proposed. Each semilocal functional has its own relaxations, and any other method is a single point on those of r²SCAN+rVV10. A barrier is its top over the starting state, so it leaves out the larger climb from any lower structure on the way. Barriers have no measured values. The nearest checks against measurements follow, for r²SCAN+rVV10. The steepest slope of a uniform reversal's energy against its polarisation, on the route where it's least, against the coercive fields along c of (111) HfO2 films with Ce, Y or Zr: 7.7 times as large on 5 values (mark 50%). This missed our marks. Films switch by nuclei and moving walls."], "members": [{"member": "Si", "note": "No value, as the polar phase relaxed to a structure nearer to the tetragonal phase."}, {"member": "Ge", "note": "Its own record lists a doubt. The cell that is listed as the polar phase is strongly distorted, and lies 26% of the way to the tetragonal phase. In r²SCAN, the reversed state of the route across the cation planes relaxed to a structure nearer to the tetragonal phase.", "PBEsol": 158.2, "LDA": 149.1, "HSE06": 204.7}, {"member": "Ce", "r²SCAN+rVV10": 129.2, "r²SCAN": 142.1, "PBEsol": 134.3, "LDA": 131.8, "HSE06": 162.8}, {"member": "Ti", "r²SCAN+rVV10": 114.9, "r²SCAN": 130.8, "PBEsol": 117.5, "LDA": 111.3, "HSE06": 150.0}]}, {"quantity": "the barrier on the lowest free path found, in meV per formula unit", "methods_and_checks": ["DFT, from structures that the learned potential PET-MAD proposed. Each semilocal functional has its own relaxations, and any other method is a single point on those of r²SCAN+rVV10. A barrier is its top over the starting state, so it leaves out the larger climb from any lower structure on the way. On a free path the rows of atoms needn't reverse in step, so its barrier depends on the cell's size. The main method is r²SCAN+rVV10. The other methods have only the saddle that is highest in the main one. Barriers have no measured values. The nearest checks against measurements follow, for r²SCAN+rVV10. The steepest slope of a uniform reversal's energy against its polarisation, on the route where it's least, against the coercive fields along c of (111) HfO2 films with Ce, Y or Zr: 7.7 times as large on 5 values (mark 50%). This missed our marks. Films switch by nuclei and moving walls."], "members": [{"member": "Si", "note": "No value, as the polar phase relaxed to a structure nearer to the tetragonal phase."}, {"member": "Ge", "note": "Not every route had a reversed state to search towards. Its own record lists a doubt. The cell that is listed as the polar phase is strongly distorted, and lies 26% of the way to the tetragonal phase. In PET-MAD the free path passes through a structure 30 meV per formula unit below both polar states. The barrier that is given counts from the start, and the climb out of that structure is larger.", "r²SCAN": 0.5, "PBEsol": 2.5, "LDA": 1.6, "HSE06": 0.7}, {"member": "Ce", "r²SCAN": 24.3, "PBEsol": 22.6, "LDA": 17.7, "HSE06": 24.6}, {"member": "Ti", "r²SCAN": 16.6, "PBEsol": 20.6, "LDA": 21.6, "HSE06": 15.4}]}, {"quantity": "the polarisation that reverses by the tetragonal structure, in μC/cm²", "methods_and_checks": ["DFT, from structures that the learned potential PET-MAD proposed. Each semilocal functional has its own relaxations, and any other method is a single point on those of r²SCAN+rVV10. The nearest checks against measurements follow, for r²SCAN+rVV10. The polarisation by the tetragonal route, against spontaneous ones inferred from Y-doped HfO2 films: 12% off on 3 values (mark 20%). This met our marks. That polarisation, against √3 times the remanent one of (111) HfO2 films with Ce, Y or Zr: 2.1 times as large on 5 values (mark 20%); the changes are 46% off; 2 of 2 go the right way. This missed our marks. A remanent value counts only the part of a film that is polar and switches."], "members": [{"member": "Si", "note": "No value, as the polar phase relaxed to a structure nearer to the tetragonal phase."}, {"member": "Ge", "note": "No value, as the reversed state relaxed to a structure nearer to the tetragonal phase."}, {"member": "Ce", "r²SCAN+rVV10": 49.3, "r²SCAN": 47.2, "PBEsol": 49.7, "LDA": 51.2}, {"member": "Ti", "r²SCAN+rVV10": 49.9, "r²SCAN": 46.0, "PBEsol": 51.6, "LDA": 56.2}], "agreement": {"margin": 0.3, "all methods": {"on_each_member's_sign": {"agree": 2, "disagree": 0}, "on_each_pair's_order": {"agree": 0, "disagree": 1}}, "r²SCAN against r²SCAN+rVV10": {"on_each_member's_sign": {"agree": 2, "disagree": 0}, "on_each_pair's_order": {"agree": 0, "disagree": 1}, "mean_difference": -3.0, "mean_absolute_difference_as_percent_of_the_mean_size": 6.0, "mean_absolute_difference_in_changes_between_members_as_percent_of_their_mean_size": 300.0}, "PBEsol against r²SCAN+rVV10": {"on_each_member's_sign": {"agree": 2, "disagree": 0}, "on_each_pair's_order": {"agree": 1, "disagree": 0}, "mean_difference": 1.05, "mean_absolute_difference_as_percent_of_the_mean_size": 2.1, "mean_absolute_difference_in_changes_between_members_as_percent_of_their_mean_size": 216.7}, "LDA against r²SCAN+rVV10": {"on_each_member's_sign": {"agree": 2, "disagree": 0}, "on_each_pair's_order": {"agree": 1, "disagree": 0}, "mean_difference": 4.1, "mean_absolute_difference_as_percent_of_the_mean_size": 8.3, "mean_absolute_difference_in_changes_between_members_as_percent_of_their_mean_size": 733.3}}}, {"quantity": "the polarisation that reverses across the cation planes, in μC/cm²", "methods_and_checks": ["DFT, from structures that the learned potential PET-MAD proposed. Each semilocal functional has its own relaxations, and any other method is a single point on those of r²SCAN+rVV10. The nearest checks against measurements follow, for r²SCAN+rVV10. The polarisation by the tetragonal route, against spontaneous ones inferred from Y-doped HfO2 films: 12% off on 3 values (mark 20%). This met our marks. That polarisation, against √3 times the remanent one of (111) HfO2 films with Ce, Y or Zr: 2.1 times as large on 5 values (mark 20%); the changes are 46% off; 2 of 2 go the right way. This missed our marks. A remanent value counts only the part of a film that is polar and switches."], "members": [{"member": "Si", "note": "No value, as the polar phase relaxed to a structure nearer to the tetragonal phase."}, {"member": "Ge", "note": "Its own record lists a doubt. The cell that is listed as the polar phase is strongly distorted, and lies 26% of the way to the tetragonal phase. In r²SCAN, the reversed state of the route across the cation planes relaxed to a structure nearer to the tetragonal phase.", "PBEsol": 81.7, "LDA": 81.5}, {"member": "Ce", "r²SCAN+rVV10": 69.7, "r²SCAN": 71.1, "PBEsol": 69.9, "LDA": 70.2}, {"member": "Ti", "r²SCAN+rVV10": 72.3, "r²SCAN": 75.6, "PBEsol": 71.1, "LDA": 68.1}]}]}